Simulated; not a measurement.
{"formula": "Fe2CoPt5", "space_group": "Pbam", "property": "a calculation that gave no result", "of": {"calculation": "magnetocrystalline anisotropy", "settings": {"functional": "r2SCAN", "self-consistent": false}}, "method": {"name": "magnetocrystalline anisotropy, for the crystal as relaxed in r²SCAN", "program": "dft"}, "notes": ["The remaining notes are on the crystal's structure and ground state.", "r²SCAN can give a metal moments that are too large, or that the real one lacks, and can choose the wrong order."], "structure": {"cell": {"a": 5.431, "b": 10.882, "c": 3.839}, "sites": [["Fe", "4g", 0.2479, 0.1219, 0], ["Co", "2b", 0, 0, 0.5], ["Pt", "2d", 0, 0.5, 0.5], ["Pt", "4g", 0.2398, 0.8807, 0], ["Pt", "4h", 0.0094, 0.2451, 0.5]], "relaxed_in": "r²SCAN", "starting_structure": "a calculated one from the Alexandria database"}, "ground_state": {"method": "r²SCAN", "program": "dft", "energy_above_hull_meV_per_atom": 0, "magnetic_order": "ferromagnetic"}, "notes_on_the_results": {"notes": ["The anisotropy is not settled, since the spins' response to spin–orbit coupling comes out unstable. An unstable response may be the method's fault, or the calculated collinear order may be no minimum."]}, "run_times": {"this_calculation": ["r²SCAN single point with force-theorem magnetic anisotropy, stopped by an error, 3 runs (16 atoms, 216 k-points, spin-polarised): 1.8 to 4.2 min each on 16 vCPUs, summing to 8.2 min."]}}